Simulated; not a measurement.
{"material": "amorphous SiO₂/largely crystalline HfO₂ with an oxide layer of 75% Gd and 25% In", "family": "dipole layers between amorphous silica and largely crystalline hafnia", "design": {"dopant": "Gd", "codopant": "In", "share": 25}, "added_cations_1e14_per_cm2": {"Gd": 5.44, "In": 1.81}, "method": "Learned potentials made this structure. NEP89 quenched the two films, and PET-MAD relaxed them, and then, with every mass set to 25 u, melted the middle of the stack at 5000 K, held it at 3200 K for 4.5 ps, cooled it to 1400 K in 9 ps and then to 100 K, and relaxed it. r²SCAN in VASP at 420 eV (PAW, Γ point, dipole correction) then relaxed it for up to 12 steps, towards 0.12 eV/Å. Atoms tagged 0 stayed where the potentials put them, and those tagged 2 moved as one body. A threshold shift is the vacuum step of a blank, which is the same stack with a layer of HfO₂, less this stack's. The learned potential is poor for open 4f shells, so it melted Y in place of Gd, and only the DFT relaxation tells the two apart. There Gd is trivalent, with its 4f electrons held in the core, so their levels are left out of the gap. Our DFT code has no PAW file of Eu, Gd or Yb with 4f in the core, so VASP calculated these cells. The undoped ones are our DFT code's.", "check_against_measurements": "This method missed its check: for six elements, differences between mean shifts were 0.32 V off, where 0.25 was allowed and predicting no change gives 0.44. That supports a large change's direction, and not its size. The other quantities are unchecked. Measured with Gd alone, in other stacks: about −0.35 V from a cap of unknown dose, though +0.11 V without the gate's silicon overlayer (Caraveo-Frescas et al., Applied Physics Letters, 2012). No measured shift was compared for In.", "limits": "There is no silicon channel, gate metal or fixed charge, and the layer was put at the interface by hand. The potentials have no explicit long-range electrostatics. PET-MAD's energies favour large dipoles more than r²SCAN's do, so it probably exaggerates differences between layers. The slab's free faces can set its gap. The melt's height is fixed by an assumed volume for each oxide, which the added thickness mostly repeats.", "note": "This is one small glass. Its step scatters from glass to glass by 0.6 to 1.2 V, depending on the layer, so only the mean of many is a prediction. A state's shares are of its weight inside VASP's PAW spheres, and another division would give other shares.", "zero_of_the_shifts": "The blank only adds HfO₂ to HfO₂, which should shift nothing, yet its vacuum step lies 0.26 ± 0.05 V from that of the stack with no layer, for an unknown cause. So the zero of these shifts is unsure by about that much, and those from the blank were mostly more negative than the measured ones.", "threshold_shift_of_all_cells_V": {"mean": -0.324, "standard_error": 0.075, "cells": 127, "mean_from_the_stack_with_no_layer": -0.064}, "r2SCAN": {"vacuum_step_hafnia_less_silica_eV": -2.133, "slab_gap_eV": 3.102, "highest_filled_state_shares": {"O": 0.93, "Si": 0.0, "Hf": 0.0, "Gd": 0.07, "In": 0.0}, "lowest_empty_state_shares": {"O": 0.38, "Si": 0.02, "Hf": 0.14, "Gd": 0.04, "In": 0.42}, "threshold_shift_V": 0.857, "largest_force_left_eV_per_angstrom": 0.214, "dopants": {"Gd": {"effective_coordination_number": 4.6, "oxygen_bond_angstrom": 2.254, "share_of_its_oxygens_on_Si": 0.76, "share_of_its_oxygens_on_Hf": 0.4}, "In": {"effective_coordination_number": 4.02, "oxygen_bond_angstrom": 2.089, "share_of_its_oxygens_on_Si": 0.75, "share_of_its_oxygens_on_Hf": 0.5}}, "Si_O_Si_bridges": 35, "oxygens_on_one_Si": 27, "O_O_bonds": 0}, "structure_from_the_learned_potentials": {"cell_angstrom": [10.5, 10.5, 29.0], "elements": "O O O O O O Si O Si Si Si O O O O O Si Si Si O O O O O O Si Si Si O O O Si O O O O Si O O O O Si O O O O Si Si O O Si Si O O Si O O O O O Si Si Si Si O O O Si O O O Si O O Hf O O Hf Hf Hf O O O Hf O O O O Hf O O O Hf O O Hf O O O O Hf O Hf O O Hf O O O O O O Hf Hf Hf O Hf Hf O O O Hf Hf O Hf O O O Hf O Hf O O O O O O O O Hf Hf O O Hf O Gd Gd Gd O O O In O O O O O O O O Gd Gd In Gd", "tags": "01000110010010111010110110011101111010000110111101110000110000011010101022221112112112212212212122211122122221112211111112221112121121212122221111111111111111111111", "positions_angstrom": [[2.609, 7.785, 8.122], [7.687, 3.217, 14.806], [5.663, 5.964, 8.339], [4.306, 8.141, 6.174], [8.296, 1.01, 6.011], [10.464, 8.719, 12.785], [3.734, 5.867, 13.079], [8.242, 5.737, 7.334], [5.286, 4.387, 8.273], [8.816, 7.481, 15.98], [10.488, 8.053, 6.288], [6.395, 3.799, 7.264], [0.932, 0.949, 15.723], [2.153, 3.563, 5.554], [5.172, 3.767, 9.756], [1.487, 10.05, 9.13], [4.088, 2.866, 13.316], [8.825, 5.439, 5.848], [2.208, 8.617, 9.492], [3.838, 4.085, 7.611], [4.289, 1.334, 9.522], [3.785, 2.742, 11.751], [0.274, 1.742, 5.844], [7.068, 0.744, 16.483], [0.661, 1.223, 13.304], [6.728, 1.001, 6.341], [0.624, 3.317, 6.088], [1.866, 0.802, 14.348], [7.733, 6.729, 9.682], [9.659, 10.261, 10.51], [6.477, 1.127, 7.969], [5.558, 0.373, 9.115], [9.282, 7.152, 14.475], [6.442, 0.023, 10.401], [7.204, 4.532, 12.442], [6.797, 8.0, 7.358], [0.956, 3.363, 9.23], [1.538, 8.068, 5.77], [9.853, 0.628, 8.038], [2.889, 5.972, 6.099], [6.051, 10.086, 5.917], [0.841, 6.604, 17.508], [0.464, 1.949, 9.825], [4.785, 4.361, 5.194], [1.169, 7.68, 10.38], [2.528, 3.379, 9.623], [3.923, 2.763, 10.14], [0.129, 0.389, 9.418], [9.567, 6.902, 5.55], [0.247, 4.527, 10.126], [7.169, 10.02, 15.37], [9.345, 7.608, 12.912], [9.976, 4.324, 5.518], [4.895, 9.647, 8.238], [7.15, 6.618, 8.151], [6.222, 2.207, 5.357], [7.859, 6.186, 16.294], [9.657, 6.274, 11.999], [7.487, 4.775, 5.085], [0.604, 3.731, 7.642], [3.409, 4.463, 6.077], [5.507, 8.925, 6.92], [6.265, 3.812, 5.643], [7.211, 3.161, 13.226], [4.808, 6.149, 11.915], [0.049, 7.833, 7.94], [2.176, 5.859, 12.535], [2.859, 7.511, 6.538], [10.09, 3.758, 14.283], [9.984, 9.557, 5.939], [7.841, 8.06, 12.368], [9.77, 0.587, 6.431], [8.884, 3.59, 21.901], [1.891, 8.842, 21.908], [7.134, 10.255, 22.386], [3.634, 1.196, 23.915], [0.21, 5.466, 16.455], [1.957, 9.024, 19.775], [3.907, 0.86, 18.414], [5.386, 2.342, 23.489], [9.999, 7.696, 17.087], [3.957, 4.411, 13.828], [3.639, 8.887, 23.866], [9.072, 4.322, 16.231], [7.127, 9.874, 20.161], [1.887, 6.12, 22.098], [7.137, 6.446, 23.91], [7.195, 7.341, 19.351], [7.136, 5.005, 22.385], [1.886, 3.592, 21.904], [7.869, 8.77, 16.142], [5.389, 3.588, 21.902], [3.635, 10.254, 22.39], [3.589, 4.906, 20.271], [8.886, 8.839, 21.904], [5.157, 3.523, 19.824], [0.137, 6.446, 23.913], [5.384, 0.868, 22.101], [7.136, 1.197, 23.911], [5.222, 7.188, 17.65], [6.852, 5.719, 18.062], [2.53, 9.817, 14.27], [8.885, 2.343, 23.486], [3.637, 3.637, 23.86], [9.187, 10.24, 18.112], [1.888, 7.591, 23.49], [1.886, 0.869, 22.1], [0.135, 1.197, 23.913], [3.638, 6.444, 23.911], [3.697, 7.173, 14.065], [5.735, 1.821, 19.01], [3.691, 10.133, 20.241], [0.136, 10.256, 22.389], [3.636, 5.005, 22.385], [9.603, 1.789, 14.461], [0.771, 7.462, 19.068], [7.302, 0.571, 18.54], [3.598, 6.211, 18.421], [8.9, 5.042, 18.285], [5.706, 9.574, 14.91], [0.111, 4.759, 20.377], [5.387, 7.592, 23.486], [1.886, 2.342, 23.488], [0.135, 8.888, 23.864], [1.78, 3.817, 19.755], [1.998, 10.451, 18.178], [5.673, 2.479, 13.598], [8.886, 0.866, 22.098], [0.178, 0.998, 17.696], [5.384, 8.84, 21.902], [5.525, 8.541, 19.634], [5.345, 9.863, 18.159], [5.387, 6.117, 22.096], [0.244, 9.909, 20.289], [7.133, 8.888, 23.861], [4.237, 1.688, 16.668], [7.136, 3.639, 23.863], [8.279, 2.078, 12.624], [0.133, 3.639, 23.86], [0.136, 5.007, 22.386], [8.887, 7.592, 23.49], [8.887, 6.118, 22.099], [3.644, 7.633, 19.785], [8.957, 3.736, 19.759], [5.011, 4.723, 18.21], [3.942, 8.583, 15.614], [0.406, 4.585, 12.413], [2.082, 8.284, 12.392], [9.538, 2.325, 16.529], [8.245, 0.101, 14.275], [1.795, 5.231, 18.314], [6.79, 6.362, 11.593], [8.372, 1.966, 19.324], [3.059, 1.926, 14.125], [2.358, 7.264, 17.027], [0.454, 2.537, 18.946], [7.128, 3.85, 17.148], [7.016, 4.567, 20.097], [3.33, 2.476, 19.502], [3.257, 8.897, 10.694], [9.197, 8.467, 19.532], [8.046, 10.383, 11.796], [5.986, 2.541, 16.084], [10.054, 6.611, 9.586]]}, "structure_after_r2SCAN": {"cell_angstrom": [10.5, 10.5, 29.0], "elements": "O O O O O O Si O Si Si Si O O O O O Si Si Si O O O O O O Si Si Si O O O Si O O O O Si O O O O Si O O O O Si Si O O Si Si O O Si O O O O O Si Si Si Si O O O Si O O O Si O O Hf O O Hf Hf Hf O O O Hf O O O O Hf O O O Hf O O Hf O O O O Hf O Hf O O Hf O O O O O O Hf Hf Hf O Hf Hf O O O Hf Hf O Hf O O O Hf O Hf O O O O O O O O Hf Hf O O Hf O Gd Gd Gd O O O In O O O O O O O O Gd Gd In Gd", "tags": "01000110010010111010110110011101111010000110111101110000110000011010101022221112112112212212212122211122122221112211111112221112121121212122221111111111111111111111", "positions_angstrom": [[2.609, 7.785, 8.122], [7.79, 3.256, 14.693], [5.663, 5.964, 8.339], [4.306, 8.141, 6.174], [8.296, 1.01, 6.011], [10.669, 8.704, 12.766], [3.945, 5.839, 13.128], [8.242, 5.737, 7.334], [5.286, 4.387, 8.273], [8.945, 7.417, 15.871], [10.488, 8.053, 6.288], [6.395, 3.799, 7.264], [1.11, 0.874, 15.595], [2.153, 3.563, 5.554], [5.185, 3.76, 9.751], [1.506, 10.03, 9.099], [4.253, 2.847, 13.26], [8.825, 5.439, 5.848], [2.255, 8.622, 9.48], [3.838, 4.085, 7.611], [4.272, 1.342, 9.504], [3.797, 2.784, 11.734], [0.274, 1.742, 5.844], [7.232, 0.706, 16.331], [0.894, 1.194, 13.186], [6.728, 1.001, 6.341], [0.624, 3.317, 6.088], [2.079, 0.769, 14.249], [7.774, 6.749, 9.661], [9.693, 10.192, 10.476], [6.477, 1.127, 7.969], [5.539, 0.38, 9.101], [9.46, 7.112, 14.394], [6.414, 0.025, 10.39], [7.35, 4.462, 12.273], [6.797, 8.0, 7.358], [0.964, 3.331, 9.212], [1.538, 8.068, 5.77], [9.853, 0.628, 8.038], [2.889, 5.972, 6.099], [6.051, 10.086, 5.917], [1.014, 6.52, 17.334], [0.513, 1.909, 9.81], [4.785, 4.361, 5.194], [1.273, 7.642, 10.382], [2.528, 3.41, 9.639], [3.926, 2.773, 10.121], [0.153, 0.36, 9.397], [9.567, 6.902, 5.55], [0.238, 4.474, 10.109], [7.381, 9.984, 15.23], [9.546, 7.597, 12.848], [9.976, 4.324, 5.518], [4.895, 9.647, 8.238], [7.15, 6.618, 8.151], [6.222, 2.207, 5.357], [7.996, 6.104, 16.14], [9.85, 6.247, 11.966], [7.487, 4.775, 5.085], [0.604, 3.731, 7.642], [3.409, 4.463, 6.077], [5.507, 8.925, 6.92], [6.265, 3.812, 5.643], [7.367, 3.123, 13.105], [4.976, 6.18, 11.947], [0.049, 7.833, 7.94], [2.401, 5.83, 12.561], [2.859, 7.511, 6.538], [10.219, 3.687, 14.161], [9.984, 9.557, 5.939], [8.029, 8.033, 12.324], [9.77, 0.587, 6.431], [9.066, 3.497, 21.662], [2.073, 8.748, 21.669], [7.317, 10.162, 22.148], [3.817, 1.102, 23.677], [0.377, 5.404, 16.271], [2.132, 8.944, 19.557], [4.075, 0.785, 18.245], [5.568, 2.249, 23.25], [10.129, 7.61, 16.98], [4.211, 4.374, 13.847], [3.822, 8.793, 23.628], [9.246, 4.252, 16.057], [7.271, 9.787, 19.929], [2.07, 6.026, 21.86], [7.319, 6.353, 23.672], [7.33, 7.242, 19.202], [7.318, 4.912, 22.146], [2.069, 3.498, 21.665], [7.971, 8.691, 16.036], [5.572, 3.495, 21.664], [3.818, 10.161, 22.151], [3.778, 4.836, 20.044], [9.068, 8.746, 21.666], [5.339, 3.447, 19.597], [0.32, 6.352, 23.674], [5.567, 0.775, 21.862], [7.319, 1.103, 23.672], [5.407, 7.126, 17.52], [7.036, 5.636, 17.907], [2.776, 9.806, 14.184], [9.068, 2.25, 23.248], [3.82, 3.544, 23.622], [9.358, 10.182, 17.901], [2.071, 7.497, 23.252], [2.069, 0.776, 21.861], [0.318, 1.104, 23.675], [3.82, 6.351, 23.673], [3.928, 7.106, 14.148], [5.906, 1.722, 18.847], [3.879, 10.041, 20.024], [0.319, 10.163, 22.15], [3.819, 4.912, 22.146], [9.828, 1.709, 14.304], [0.969, 7.381, 18.9], [7.492, 0.516, 18.362], [3.765, 6.13, 18.218], [9.099, 5.016, 18.12], [5.95, 9.611, 14.626], [0.299, 4.673, 20.16], [5.569, 7.498, 23.248], [2.069, 2.249, 23.25], [0.318, 8.794, 23.626], [1.963, 3.735, 19.543], [2.181, 10.388, 17.996], [5.84, 2.406, 13.423], [9.068, 0.773, 21.86], [0.342, 0.937, 17.524], [5.567, 8.746, 21.663], [5.673, 8.462, 19.399], [5.463, 9.764, 17.898], [5.569, 6.024, 21.858], [0.43, 9.84, 20.066], [7.316, 8.795, 23.622], [4.419, 1.632, 16.527], [7.319, 3.546, 23.624], [8.44, 2.016, 12.568], [0.316, 3.545, 23.621], [0.318, 4.913, 22.147], [9.069, 7.498, 23.251], [9.07, 6.025, 21.86], [3.804, 7.558, 19.572], [9.148, 3.661, 19.536], [5.186, 4.645, 17.983], [4.248, 8.643, 15.57], [0.648, 4.547, 12.339], [2.291, 8.245, 12.376], [9.717, 2.258, 16.361], [8.528, 0.034, 14.208], [1.97, 5.147, 18.122], [6.94, 6.35, 11.57], [8.572, 1.874, 19.156], [3.241, 1.922, 14.099], [2.525, 7.2, 16.88], [0.628, 2.479, 18.752], [7.354, 3.748, 17.076], [7.195, 4.477, 19.893], [3.519, 2.412, 19.308], [3.344, 8.949, 10.633], [9.366, 8.351, 19.286], [8.05, 10.33, 11.736], [6.151, 2.517, 15.955], [10.112, 6.578, 9.565]]}, "run_times": ["melt and quench of 2 cells with the learned potential PET-MAD, 64 runs (164 atoms): 2,525 to 8,018 s each on 4 vCPUs (AMD EPYC, Intel Xeon).", "r²SCAN relaxation in VASP, 128 runs (164 atoms): 1,011 to 12,956 s each on 16 vCPUs (AMD EPYC, Intel Xeon).", "HSE06 single point in VASP, 4 runs (164 atoms): 1,352 to 2,880 s each on 16 vCPUs (AMD EPYC)."]}